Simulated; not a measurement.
{"formula": "Na2W2O7", "space_group": "Cmc2_1", "property": "spin–orbit splittings at the band edges", "method": {"name": "r²SCAN with spin–orbit coupling", "program": "dft", "known_error": "In our tests on 11 semiconductors with no atom heavier than tellurium, r²SCAN's split-off energies were typically 5% under the measured ones (in Carrier and Wei, arXiv:cond-mat/0403409), while its gaps are usually too narrow, and its spin splittings have had only one test against measurement (Sakano et al., arXiv:1205.3005)."}, "notes": ["The bands, and so the gap, were made self-consistent with spin–orbit coupling, with no atom moved.", "Coordinates of k are in the reciprocal axes of the conventional cell.", "The remaining notes are on the crystal's structure and ground state.", "A real form can lie above another if it is made at high pressure or temperature. DFT can also misrank two forms, as r²SCAN puts rutile above anatase, and hcp Co above bcc.", "The gap in r²SCAN is typically 20 to 30% too narrow, by our tests."], "structure": {"cell": {"a": 3.797, "b": 26.664, "c": 5.458}, "sites": [["Na", "4a", 0, 0.0505, 0], ["Na", "4a", 0, 0.2149, 0.4523], ["W", "4a", 0, 0.3405, 0.478], ["W", "4a", 0, 0.4447, 1.0033], ["O", "4a", 0, 0.0476, 0.526], ["O", "4a", 0, 0.147, 1.0024], ["O", "4a", 0, 0.29, 0.6891], ["O", "4a", 0, 0.3064, 0.206], ["O", "4a", 0, 0.3915, 0.809], ["O", "4a", 0, 0.4101, 0.3057], ["O", "4a", 0, 0.4911, 0.7428]], "relaxed_in": "r²SCAN", "starting_structure": "a calculated one from the Materials Project"}, "values": {"r²SCAN_gap_without_the_coupling_eV": 2.65, "r²SCAN_gap_with_the_coupling_eV": 2.58, "valence_top_at": "near k = (0.5, 0.17, 0.17)", "conduction_bottom_at": "near k = (0.04, 0.04, 0)", "valence_spin_splitting_meV": 0, "conduction_spin_splitting_meV": 57, "conduction_spin_splitting_coefficient_α_eV_Å": 0.42}, "ground_state": {"method": "r²SCAN", "program": "dft", "energy_above_hull_meV_per_atom": 9, "magnetic_order": "none"}, "notes_on_the_results": {"notes": ["Without the coupling, neither edge is a threefold level that lies clear of the other bands, so no split-off energy is given.", "Spins at the valence edge: the band's two branches lie within 1 meV of each other. The edge is a valley away from the k-points at which time reversal makes them meet, so it has no linear coefficient.", "Spins at the conduction edge: the band's two branches lie 57 meV apart. The edge lies 0.070 Å⁻¹ from Γ, where time reversal makes them meet, and 12 meV lower than the band there. Near Γ they part by 2αk, with a linear coefficient α of 0.42 eV Å along [1 0 0] and next to nothing across it. The spins keep mostly to one axis, along [0 1 0]. Their component along it makes up 100% of their squared length, with each direction of k weighted by its splitting squared. Rashba's pattern makes up 45% of the spins' squared length, with the same weights.", "The remaining notes are on the crystal's structure and ground state.", "The crystal lies 9 meV per atom above another structure of this formula, a measured one (COD 2106575) in space group Cmce."]}, "run_times": {"this_property": ["r²SCAN+SOC single point with band energies (22 atoms, 48 k-points, with a search for the band edges over many further k-points): 64 s on 16 vCPUs (AMD EPYC)."]}}